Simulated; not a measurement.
{"formula": "Ba7Sb4O", "space_group": "C2/m", "property": "electric field gradients and quadrupole couplings", "method": {"name": "r²SCAN+rVV10", "program": "dft", "known_error": "In our tests on 74 crystals, 83 quadrupole couplings of various elements lay typically 10% from the measured ones, and within 25% four times in five, though small ones can be far off."}, "notes": ["The gradients are for atoms at rest. Vzz is the tensor's principal value of largest size. A coupling is the size of eQVzz/h, for the isotope's tabulated quadrupole moment Q (Stone, IAEA, INDC(NDS)-0833, 2021). A site's number counts its element's sites in the structure's order.", "Spin–orbit coupling is left out, which can move the gradients at and beside Sb. In our tests it moved some heavy elements' by next to nothing, and Bi's in Bi₂Se₃ by over half.", "The remaining notes are on the crystal's structure and ground state.", "The gap in r²SCAN+rVV10 is typically 20 to 30% too narrow, by our tests."], "caution": "Some of these results are doubtful; see the notes after them.", "structure": {"cell": {"a": 18.026, "b": 5.741, "c": 12.32, "beta": 127.79}, "sites": [["Ba", "2a", 0, 0, 0], ["Ba", "4i", 0.1411, 0, 0.5372], ["Ba", "4i", 0.2906, 0, 0.1388], ["Ba", "4i", 0.4304, 0, 0.7596], ["Sb", "4i", 0.0808, 0, 0.7863], ["Sb", "4i", 0.2219, 0, 0.3361], ["O", "2b", 0, 0.5, 0]], "relaxed_in": "r²SCAN+rVV10", "starting_structure": "a calculated one from the Alexandria database"}, "values": {"sites": {"Ba1": {"Vzz_1e21_V_per_m2": 6.56, "asymmetry": 0.81, "isotope": "137Ba", "quadrupole_coupling_size_MHz": 37.4, "highest_NQR_line_MHz": 20.7}, "Ba2": {"Vzz_1e21_V_per_m2": -2.08, "asymmetry": 0.98, "isotope": "137Ba", "quadrupole_coupling_size_MHz": 11.9, "highest_NQR_line_MHz": 6.82}, "Ba3": {"Vzz_1e21_V_per_m2": 2.36, "asymmetry": 0.74, "isotope": "137Ba", "quadrupole_coupling_size_MHz": 13.5, "highest_NQR_line_MHz": 7.32}, "Ba4": {"Vzz_1e21_V_per_m2": -7.8, "asymmetry": 0.03, "isotope": "137Ba", "quadrupole_coupling_size_MHz": 44.5, "highest_NQR_line_MHz": 22.3}, "Sb1": {"Vzz_1e21_V_per_m2": 3.13, "asymmetry": 0.52, "Vzz_axis": "towards a neighbouring Ba", "isotope": "121Sb", "quadrupole_coupling_size_MHz": 41.1, "highest_NQR_line_MHz": 11.8}, "Sb2": {"Vzz_1e21_V_per_m2": 4.38, "asymmetry": 0.73, "Vzz_axis": "towards a neighbouring Ba", "isotope": "121Sb", "quadrupole_coupling_size_MHz": 57.5, "highest_NQR_line_MHz": 15.9}, "O": {"Vzz_1e21_V_per_m2": -4.03, "asymmetry": 0.29, "isotope": "17O", "quadrupole_coupling_size_MHz": 2.5, "highest_NQR_line_MHz": 0.737}}}, "ground_state": {"method": "r²SCAN+rVV10", "program": "dft", "energy_above_hull_meV_per_atom": 106, "magnetic_order": "none"}, "notes_on_the_results": {"notes": ["By Löwdin's projections, Sb1's p orbital along the axis of Vzz holds 1.35 electrons, and the two across it 1.36 each on average; Sb2's p orbital along the axis of Vzz holds 1.33 electrons, and the two across it 1.34 each on average. These counts move charge from anions to cations, so they compare only between sites with like neighbours, and to about 0.03 electron. In our tests an imbalance of under 0.2 electron followed the gradient poorly.", "Where the asymmetry is near 1, Vzz's sign and axis say little."]}, "run_times": {"this_property": ["r²SCAN+rVV10 single point with electric field gradients (12 atoms, 81 k-points): 15 s on 16 vCPUs (AMD EPYC).", "r²SCAN+rVV10 single point (12 atoms, 81 k-points): 16 s on 16 vCPUs (AMD EPYC).", "Together these used 8.3 vCPU-minutes."]}}